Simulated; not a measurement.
{"formula": "Na2Ca3PaSe6", "space_group": "C2/m", "property": "magnetic ground state among collinear orders", "method": {"name": "r²SCAN+rVV10", "program": "dft", "known_error": "On compounds of Ce, Yb and the actinides in our tests, it told rightly whether a magnet has a net moment or is an antiferromagnet in 29 of 41, and gave moments to 30 of 43 that have no magnetic order. Its competing phases and elements may have used any of our builds. Put on one zero, their energies agreed within 0.13 meV per atom in nine of ten, but about one magnetic run in fifty ended in another state."}, "notes": ["The moments are spins alone, and a site's is that within a sphere whose radius is about 0.4 of its atom's shortest bond.", "The values with spin–orbit coupling rest on a further run, with no atom moved and the spins started along c. All the others leave it out.", "Few compounds of Pa have been made, so a missing competing phase is likelier than usual.", "A partly filled 5f shell has several states in r²SCAN, and a calculation can end in one that is up to 0.1 eV per atom above the lowest, with another gap and another ranking of the magnetic orders.", "The moments on protactinium are the spins alone, without the orbital moment, which opposes the spin and is usually as large or larger. The real moments on protactinium, and their order, may be quite different, or they may vanish.", "r²SCAN puts the filled 5f levels of protactinium too high and the empty ones too low, so the real gap may be much wider than r²SCAN's.", "With spin–orbit coupling a gap in r²SCAN+rVV10 is usually too narrow, so it needn't be nearer the real one than the gap without."], "caution": "Some of these results are doubtful; see the notes after them.", "values": {"magnetic_order": "ferromagnetic", "kind_of_order_is_decided_in_this_method": false, "net_moment_μB_per_formula_unit": 1.0, "magnetisation_T": 0.038, "site_moments_μB": {"Pa": 0.98}, "with_spin_orbit": {"sizes_of_spin_moments_μB": {"Pa": 0.9}, "net_spin_moment_μB_per_formula_unit": 0.94}, "without_it_on_the_same_k_points": {"sizes_of_spin_moments_μB": {"Pa": 0.98}, "net_spin_moment_μB_per_formula_unit": 1.0}, "list_of_orders": [{"order": "spins opposed in all of the Pa–Pa pairs at 7.21 Å and none at 7.24 Å", "energy_meV_per_magnetic_atom": -0.1}, {"order": "spins opposed in none of the Pa–Pa pairs at 7.21 Å and 2/3 at 7.24 Å", "energy_meV_per_magnetic_atom": 0.0}, {"order": "parallel spins", "energy_meV_per_magnetic_atom": 0}, {"order": "spins opposed in all of the Pa–Pa pairs at 7.21 Å and 2/3 at 7.24 Å", "energy_meV_per_magnetic_atom": 0.3}]}, "structure": {"cell": {"a": 7.25, "b": 12.538, "c": 7.21, "beta": 109.57}, "sites": [["Na", "4g", 0, 0.1659, 0], ["Ca", "2c", 0, 0, 0.5], ["Ca", "4h", 0, 0.3305, 0.5], ["Pa", "2b", 0, 0.5, 0], ["Se", "4i", 0.2626, 0, 0.2476], ["Se", "8j", 0.2442, 0.3391, 0.2507]], "relaxed_in": "r²SCAN+rVV10", "starting_structure": "a calculated one from the Alexandria database"}, "ground_state": {"method": "r²SCAN+rVV10", "program": "dft", "energy_above_hull_meV_per_atom": 7}, "notes_on_the_results": {"notes": ["By their coarse meshes of k-points, the list's energies can be several meV off.", "The magnetic order is undecided, since the lowest states are too close to rank with confidence. One of them has opposed spins and no net moment, and the values are for another. The spins lie 7.2 Å or more apart and hardly couple, so they would be paramagnetic at all but the lowest temperatures.", "No state is clearly lower than this one, of those found from seven collinear starts. The list's distances and energies, per Pa, are from rougher runs with fewer k-points, on the structure relaxed from parallel spins. With the full k-points, and relaxed only where that promised a gain, the best other state lies 0.1 meV per Pa lower. That is so slight that parallel spins are shown by convention. The gap depends on the order: in r²SCAN+rVV10 and on the same k-points, another state, with opposed spins and no net moment, has a gap that is 0.06 eV wider. The list leaves out the state without moments, which lies at +572."]}}